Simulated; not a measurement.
{"formula": "PbSe", "space_group": "Fm-3m", "property": "relaxed structure and ground state", "method": {"name": "MS2", "program": "VASP 6.6.1", "in_general": "The crystal is relaxed with density functional theory in VASP, a plane-wave PAW code, using MS2, a meta-GGA functional, with spin. DFT starts from a learned potential's guess (PET-MAD or PET-OMat) where that lies near the starting structure, and from the starting structure too where the guess goes far. A few collinear magnetic orders are tried wherever a moment survives, and the relaxation keeps the starting symmetry unless such an order lowers it. All this is at 0 K, for perfectly ordered crystals, without zero-point energy, spin–orbit coupling, a Hubbard U or long-range dispersion forces. VASP gives the energies, forces and stresses, and our own optimiser moves the atoms and the cell, with the stress corrected for the finite cutoff. In our tests, runs on one structure settled in states up to 0.17 eV per atom apart, and volumes were up to 8% too small.", "caveats": ["Spin–orbit coupling, which is left out, may narrow or close this gap. In our tests on 186 insulators with lead, pooled over methods from PBE and r²SCAN to hybrids and G₀W₀, it took 0.3 eV off the gap in the median, and up to 1.4."]}, "structure": {"cell": {"a": 6.118}, "sites": [["Pb", "4a", 0, 0, 0], ["Se", "4b", 0.5, 0.5, 0.5]], "relaxed_in": "MS2", "starting_structure": "a measured one from the Crystallography Open Database", "before_relaxation": {"space_group": "Fm-3m", "cell": {"a": 6.121}, "sites": [["Pb", "4a", 0, 0, 0], ["Se", "4b", 0.5, 0.5, 0.5]]}}, "values": {"volume_Å3_per_atom": 28.62, "density_g_per_cm3": 8.3, "formation_energy_eV_per_atom": -0.514, "band_gap_eV": 0.36, "least_direct_gap_eV": 0.36, "magnetic_order": "none"}, "measured": ["Measured at 298 K: a = 6.121 Å (Noda et al., Acta Crystallographica C, 1987; COD 9011360). The relaxed volume is 0.1% smaller."], "notes_on_the_results": {"notes": ["Relaxed PbSe: space group Fm-3m, 2 atoms in the primitive cell, 28.62 Å³ per atom, 8.30 g/cm³", "Neighbours: Pb has 6 Se at 3.06 Å [PbSe₆ octahedron]. Se has 6 Pb at 3.06 Å.", "Formation energy: −0.514 eV per atom, from fcc Pb (space group Fm-3m) and trigonal Se (space group P3_121).", "Magnetism: no moments survive from a start with parallel spins.", "Band gap (MS2): 0.36 eV, direct, at L. Spin–orbit coupling, which is left out, may narrow or close this gap. In our tests on 186 insulators with lead, pooled over methods from PBE and r²SCAN to hybrids and G₀W₀, it took 0.3 eV off the gap in the median, and up to 1.4."]}, "run_times": {"this_calculation": ["VASP, MS2 single point, 2 runs (2 atoms): 17 s (7×7×7 k-mesh) and 21 s (5×5×5 k-mesh, spin-polarised, light settings) on 4 vCPUs (Intel Xeon).", "The learned potential PET-OMat, finite-difference Hessian to precondition DFT's relaxation (2 atoms): 9 s on 4 vCPUs (AMD EPYC).", "VASP, MS2 relaxation (2 atoms, 5×5×5 k-mesh, 3 steps): 34 s on 4 vCPUs (Intel Xeon).", "VASP, MS2 single point with band energies (2 atoms, 7×7×7 k-mesh, bands at 104 k-points): 71 s on 4 vCPUs (Intel Xeon).", "Together these used 10 vCPU-minutes."]}}